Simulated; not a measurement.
{"formula": "CsCuCl3", "space_group": "C2/c", "property": "Bader charges", "method": {"name": "r²SCAN+U+rVV10 (U = 3 eV on Cu), with Bader's analysis of the density", "program": "our DFT code", "known_error": "In our tests on over 100 crystals, our DFT code's and VASP's mean charges of an element differed by 0.01 e in the median, and by about 0.3 e at most, in perchlorates, where our DFT code's match a calculation with all the electrons."}, "notes": ["Sites are numbered by element in the order of the structure's list, and are given only where an element's atoms differ by 0.05 e or more.", "A Bader charge is not an oxidation state: in a salt it's usually smaller, and in an alloy it also counts how the atoms share the space.", "Our own script averages the atoms' charges, and gives any maximum of the density on a bond between two like atoms of a non-metal or metalloid to those atoms.", "The remaining notes are on the crystal's structure and ground state.", "In our tests on five chlorides and bromides, the gap in r²SCAN with a U was up to 1.5 eV too narrow.", "r²SCAN+U+rVV10 can choose the wrong magnetic order, or give one to a crystal that really has none.", "With a U, an order of the d orbitals can distort a crystal far more than it really does."], "values": {"mean_charges_e": {"Cs": 0.88, "Cu": 1.02, "Cl": -0.63}, "charges_of_unlike_sites_e": {"Cl1": -0.59, "Cl2": -0.65}, "mean_basin_volumes_Å3": {"Cs": 36.0, "Cu": 10.5, "Cl": 28.3}}, "structure": {"cell": {"a": 7.172, "b": 12.145, "c": 6.054, "beta": 93.99}, "sites": [["Cs", "4e", 0, 0.3369, 0.25], ["Cu", "4a", 0, 0, 0], ["Cl", "4e", 0, 0.8517, 0.25], ["Cl", "8f", 0.2385, 0.0829, 0.214]], "relaxed_in": "r²SCAN+U+rVV10 (U = 3 eV on Cu)", "starting_structure": "a calculated one from the Materials Project"}, "ground_state": {"method": "r²SCAN+U+rVV10", "program": "our DFT code", "energy_above_hull_meV_per_atom": 0, "magnetic_order": "antiferromagnetic"}, "notes_on_the_results": {"notes": ["The remaining notes are on the crystal's structure and ground state.", "The crystal's relaxation began in space group P6_3mc with 10 atoms in the primitive cell, and didn't keep that symmetry."]}, "run_times": {"this_property": ["Our DFT code, r²SCAN+U+rVV10 single point with Bader charges (20 atoms, 72 k-points, spin-polarised): 51 s on 16 vCPUs (AMD EPYC)."]}}